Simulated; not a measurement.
{"formula": "LuOBr", "space_group": "P4/nmm", "property": "Seebeck coefficient against doping and temperature", "of": {"carriers": "electrons"}, "method": {"name": "Boltzmann equation at a constant relaxation time, on HSE06's bands with spin–orbit coupling, as our own script fitted them to its levels and r²SCAN's", "program": "The DFT code and BoltzTraP2 26.3.1", "known_error": "In our only tests with gaps over 1 eV in r²SCAN, on three oxides and TiCoSb, whose gaps reach 2.2 eV, it fell short of all 14 measured coefficients, typically by a third. Our checks add no k-points between the lines that a note describes, so a value can occasionally be off by several times what they show, above all where many bands cross near an edge, as in a supercell."}, "notes": ["Each mass is that of one parabolic band with as many electrons and the same conductivity or Seebeck coefficient.", "The values without an axis are for grains of all orientations side by side.", "While one sign of carrier conducts, the coefficient depends on how the relaxation time changes with energy, and not on its length. The second set of values has scattering in proportion to the density of states, which in doped crystals missed measurements by more, nearly always falling short, and sometimes had the wrong sign.", "Doping only moves the Fermi level in the static crystal's bands, which is crude at 10²¹ per cm³. Phonon drag and polarons are left out, and whether the crystal can be so doped or so heated isn't calculated.", "The remaining notes are on the crystal's structure and ground state.", "A real form can lie above another if it is made at high pressure or temperature. DFT can also misrank two forms, as r²SCAN puts rutile above anatase, and hcp Co above bcc.", "The gap in r²SCAN+rVV10 is typically 20 to 30% too narrow, by our tests."], "structure": {"origin_choice": 2, "cell": {"a": 3.743, "c": 8.298}, "sites": [["Lu", "2c", 0.25, 0.25, 0.1334], ["O", "2a", 0.75, 0.25, 0], ["Br", "2c", 0.25, 0.25, 0.67]], "relaxed_in": "r²SCAN+rVV10", "starting_structure": "a measured one from the Crystallography Open Database"}, "values": {"net_doping_per_cm3": [1e+18, 1e+19, 1e+20, 1e+21], "seebeck_coefficient_microvolt_per_K": {"300 K": [-438, -243, -82, -25], "600 K": [-527, -330, -153, -55], "900 K": [-588, -391, -206, -87]}, "seebeck_coefficient_with_scattering_by_density_of_states_microvolt_per_K": {"300 K": [-406, -212, -47, 31], "600 K": [-479, -282, -102, 19], "900 K": [-527, -330, -144, 1]}, "seebeck_coefficient_by_axis_microvolt_per_K": {"a": {"300 K": [-436, -241, -82, -25], "600 K": [-526, -329, -152, -55], "900 K": [-587, -390, -206, -88]}, "c": {"300 K": [-455, -257, -86, -25], "600 K": [-536, -339, -156, -51], "900 K": [-591, -394, -205, -79]}}, "conductivity_over_relaxation_time_1e18_per_ohm_m_s": {"300 K": [0.055, 0.56, 5.5, 48], "600 K": [0.055, 0.55, 5.5, 44], "900 K": [0.054, 0.54, 5.3, 41]}, "conductivity_over_relaxation_time_by_axis_1e18_per_ohm_m_s": {"a": {"300 K": [0.075, 0.75, 7.3, 64], "600 K": [0.074, 0.73, 7.2, 59], "900 K": [0.071, 0.71, 7.0, 54]}, "c": {"300 K": [0.017, 0.17, 1.9, 16], "600 K": [0.018, 0.19, 1.9, 15], "900 K": [0.019, 0.19, 1.9, 14]}}, "fermi_level_above_the_conduction_band_bottom_eV": {"300 K": [-0.07, 0.0, 0.12, 0.48], "600 K": [-0.19, -0.07, 0.09, 0.44], "900 K": [-0.33, -0.15, 0.06, 0.41]}, "conductivity_mass_in_electron_masses": {"300 K": [0.51, 0.51, 0.51, 0.59], "600 K": [0.51, 0.51, 0.52, 0.63], "900 K": [0.53, 0.53, 0.54, 0.69]}, "seebeck_mass_in_electron_masses": {"300 K": [0.65, 0.64, 0.62, 0.82], "600 K": [0.65, 0.65, 0.68, 0.93], "900 K": [0.69, 0.7, 0.72, 1.0]}, "highest_power_factor_over_relaxation_time_1e10_W_per_m_K2_s": {"300 K": 4.2, "600 K": 14, "900 K": 31}, "doping_at_that_power_factor_per_cm3": {"300 K": 3e+20, "600 K": 3e+20, "900 K": 1e+21}, "seebeck_coefficient_at_that_power_factor_microvolt_per_K": {"300 K": -53, "600 K": -99, "900 K": -87}, "with_a_coefficient_of_at_least_100_microvolt_per_K": {"highest_power_factor_over_relaxation_time_1e10_W_per_m_K2_s": {"300 K": 4.1, "600 K": 14, "900 K": 29}, "doping_at_that_power_factor_per_cm3": {"300 K": 4e+19, "600 K": 3e+20, "900 K": 6e+20}, "seebeck_coefficient_at_that_power_factor_microvolt_per_K": {"300 K": -141, "600 K": -100, "900 K": -100}}, "gap_of_these_bands_eV": 5.37}, "ground_state": {"method": "r²SCAN+rVV10", "program": "dft", "energy_above_hull_meV_per_atom": 13, "magnetic_order": "none"}, "notes_on_the_results": {"notes": ["The bands are r²SCAN's, corrected by a fit to HSE06's own levels at 54 k-points. Near the edges the fit misses a point that is left out of it by about 9 meV, on average.", "The bands have a gap of 5.37 eV, against a gap of 4.67 eV in r²SCAN with spin–orbit coupling.", "Within 0.3 eV of their bottom, the conduction bands have minima at Γ (one valley) and at Γ (one valley, 0.15 eV higher).", "The sums count the calculated bands' states within 1.2 eV of the band edges, with BoltzTraP2's limit on the Fermi function's argument (fd._FD_XMAX) set to 60. For the second set, our script finds the mean squared velocity at each energy in bins of 0.005 meV, on up to eight randomly shifted k-meshes.", "BoltzTraP2 interpolated the bands from 301 k-points that symmetry leaves distinct, and misses further points near the edges by about 1 meV. The crystal's lattice planes lie up to 8.3 Å apart, so each k-point near a band edge was put on a line of 12 across the zone, at right angles to those planes. As a check, the sums were repeated with lines of half as many, and with a Fourier series that is smoother from one line to the next, each time with other random shifts. That changes the given tables of Seebeck coefficients and conductivities by 1% or less, with a coefficient's size taken as at least 86 μV/K and at most 500.", "The highest power factor is sought among the dopings of 10¹⁷ to 10²¹ per cm³ that give the coefficient the carriers' own sign, and leave the Fermi level within 0.5 eV of the gap. At 900 K it is still rising at one of those limits. At 300, 600 and 900 K its coefficient is under 100 μV/K in size, so the carriers' own conduction of heat would leave a poor thermoelectric.", "The remaining notes are on the crystal's structure and ground state.", "The crystal lies 13 meV per atom above another structure of this formula, one from Alexandria in space group R-3m."]}, "run_times": {"this_property": ["r²SCAN single point, 2 runs (6 atoms): 5 s (72 k-points) and 8 s (294 k-points) on 4 vCPUs (AMD EPYC).", "r²SCAN single point with band energies, 2 runs (6 atoms, 72 k-points): 5 s (bands at 3 k-points) and 9 s (bands at 69 k-points) on 4 vCPUs (AMD EPYC).", "r²SCAN+SOC single point with band energies, 5 runs (6 atoms, 72 k-points): from 19 s (bands at 12 k-points) to 34 s (bands at 43 k-points) on 4 vCPUs (Intel Xeon), summing to 2.2 min.", "Gaussian-process model of a hybrid's correction to the bands, 4 runs: 1 to 2 s each on 4 vCPUs (AMD EPYC), summing to 5 s.", "HSE06+SOC single point with band energies, 3 runs (6 atoms, 75 k-points, light settings): from 84 s (bands at 12 k-points) to 99 s (bands at 18 k-points) on 16 vCPUs (Intel Xeon), summing to 4.5 min.", "r²SCAN+SOC single point with band energies, 2 runs (6 atoms, 72 k-points, bands at 92 k-points): 11 to 12 s each on 16 vCPUs (Intel Xeon).", "BoltzTraP2, band interpolation and Boltzmann transport, 3 runs (6 atoms, 8 bands): from 12 s to 14 s (both of those: 301 irreducible k-points) on 4 vCPUs (AMD EPYC), summing to 38 s.", "BoltzTraP2, band interpolation and search for valleys (6 atoms, 8 bands, 123 irreducible k-points): 2 s on 4 vCPUs (AMD EPYC).", "Together these used 91 vCPU-minutes."]}}